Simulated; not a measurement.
{"formula": "In3Te2", "space_group": "R-3m", "property": "relaxed structure and formation energy", "method": {"name": "r²SCAN+rVV10", "program": "dft", "known_error": "On compounds with a large volume per atom in our tests, it missed measured formation enthalpies by 0.06 eV per atom and volumes by 1.7% on average. Its competing phases and elements may have used one too. Put on one zero, their energies agreed within 0.13 meV per atom in nine of ten, but about one magnetic run in fifty ended in another state."}, "notes": ["A learned potential took the relaxation's first steps, and DFT finished it. No distortion of lower symmetry was looked for, except any that an order of spins or orbitals brings, so the crystal may be unstable against one.", "The values with spin–orbit coupling rest on a further run, with no atom moved. All the others leave it out.", "The hull is built from a list of measured and predicted phases of these elements, in the same method. Most of those were relaxed by a learned potential and then loosely by DFT, which in a few left the potential's cell as it was.", "The states at the Fermi level are averaged over about 0.1 eV.", "A label such as In1 counts that element's sites, in the structure's order.", "The formation energy is relative to fcc In and trigonal Te.", "Our list of phases has no other structure of this formula, so none was compared."], "values": {"formation_energy_eV_per_atom": -0.336, "energy_above_hull_meV_per_atom": 15, "cohesive_energy_eV_per_atom": 2.93, "band_gap_eV": 0.0, "states_at_fermi_level_per_eV_per_atom": 0.33, "unenhanced_sommerfeld_coefficient_mJ_per_K2_per_mol_of_atoms": 0.77, "density_g_per_cm3": 6.61, "volume_Å3_per_atom": 30.14, "magnetic_order": "none", "formation_energy_with_spin_orbit_eV_per_atom": -0.331, "band_gap_with_spin_orbit_eV": 0.0, "states_at_fermi_level_with_spin_orbit_per_eV_per_atom": 0.33, "dimensions_of_bonding": 3, "is_polar": false, "nearest_neighbours_Å": {"In–Te": 3.04}, "neighbours": {"In1": "6 Te at 3.16 Å [InTe₆ octahedron, angles 87 to 93°]", "In2": "3 Te at 3.04 Å and 3 In at 3.16 Å", "Te": "6 In (3 at 3.04 and 3 at 3.16 Å)"}, "lowest_mixture_of_other_formulas": [{"formula": "In4Te3", "space_group": "Pnnm", "share_of_atoms": 0.933, "formation_energy_eV_per_atom": -0.377, "structure_is_from": "the Materials Project"}, {"formula": "In", "share_of_atoms": 0.067}], "energy_above_that_mixture_meV_per_atom": 15}, "structure": {"cell": {"a": 4.342, "c": 27.694}, "sites": [["In", "3a", 0, 0, 0], ["In", "6c", 0, 0, 0.2013], ["Te", "6c", 0, 0, 0.4031]], "relaxed_in": "r²SCAN+rVV10", "before_relaxation": {"source": "a calculated one from the Alexandria database", "space_group": "R-3m", "cell": {"a": 4.433, "c": 28.099}, "sites": [["In", "3a", 0, 0, 0], ["In", "6c", 0, 0, 0.2024], ["Te", "6c", 0, 0, 0.4039]]}}, "notes_on_the_results": {"notes": ["The relaxed crystal is itself among the listed phases, one from Alexandria.", "No moments survive from a start with parallel spins."]}, "run_times": {"relaxation_and_ground_state": ["The learned potential PET-MAD, first guess at the structure, which DFT may not use (5 atoms): 12 s on 4 vCPUs (Intel Xeon).", "r²SCAN+rVV10 single point, 4 runs (5 atoms): from 5 s (64 k-points, spin-polarised) to 10 s (722 k-points) on 4 vCPUs (AMD EPYC), summing to 31 s.", "r²SCAN+rVV10 relaxation (5 atoms, 338 k-points, 5 steps): 5 s on 16 vCPUs (AMD EPYC).", "r²SCAN+rVV10 single point with band energies (5 atoms, 392 k-points, bands at 156 k-points): 7 s on 16 vCPUs (AMD EPYC).", "r²SCAN+rVV10 single point with density of states (5 atoms, 196 k-points, 1,568-point k-mesh for the density of states): 13 s on 4 vCPUs (AMD EPYC).", "r²SCAN+rVV10+SOC single point with density of states (5 atoms, 196 k-points, 1,568-point k-mesh for the density of states): 12 s on 16 vCPUs (AMD EPYC).", "Together these used 10 vCPU-minutes."]}}